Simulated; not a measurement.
{"material": "amorphous SiO₂/largely crystalline HfO₂ with an oxide layer of 50% B and 50% Pa, at 3.6×10¹⁴ cations/cm²", "family": "thinner and thicker dipole layers between amorphous silica and largely crystalline hafnia", "design": {"dopant": "Pa", "codopant": "B", "share": 50, "cations": 4}, "added_cations_1e14_per_cm2": {"B": 1.81, "Pa": 1.81}, "method": "Learned potentials made this structure. NEP89 quenched the two films, and PET-MAD relaxed them, and then, with every mass set to 25 u, melted the middle of the stack at 5000 K, held it at 3200 K for 4.5 ps, cooled it to 1400 K in 9 ps and then to 100 K, and relaxed it. r²SCAN at 500 eV (PAW, Γ point, dipole correction) then relaxed it for up to 12 steps, towards 0.12 eV/Å. Atoms tagged 0 stayed where the potentials put them, and those tagged 2 moved as one body. The undoped stacks' and crystalline oxides' values were calculated beforehand in the DFT code, with the same PAW files. A threshold shift is the vacuum step of a blank, which is the same stack with a layer of HfO₂, less this stack's. The blank's layer has as many cations as this one. What HSE06 adds to the blank is taken from a blank with eight. No cell was tested for whether bonds still join the silica to the hafnia.", "check_against_measurements": "At this dose the method failed its check. With La, Al and Y, mean shifts from the blank were 0.165 V off, where predicting no shift gives 0.166, though the three came out in the measured order. From the stack with no layer, which wasn't the check's zero, they were 0.05 V off. The measured values were interpolated or scaled from other doses, and the other elements and quantities are unchecked at this one. No measured shift was compared for B. No measured shift was compared for Pa.", "limits": "There is no silicon channel, gate metal or fixed charge, and the layer was put at the interface by hand. The potentials have no explicit long-range electrostatics. PET-MAD's energies favour large dipoles more than r²SCAN's do, so it probably exaggerates differences between layers. The slab's free faces can set its gap. The melt's height is fixed by an assumed volume for each oxide, which the added thickness mostly repeats.", "note": "This is one small glass. Its step scatters from glass to glass by 0.6 to 1.2 V, depending on the layer, so only the mean of many is a prediction. A state's shares are as the DFT code divides it among the atoms, and another division would give other shares.", "zero_of_the_shifts": "The blank only adds HfO₂ to HfO₂, which should shift nothing, yet its vacuum step lies 0.21 ± 0.05 V from that of the stack with no layer, for an unknown cause. So the zero of these shifts is unsure by about that much, and those from the blank were mostly more negative than the measured ones.", "threshold_shift_of_all_cells_V": {"mean": -0.231, "standard_error": 0.065, "cells": 126, "mean_from_the_stack_with_no_layer": -0.014}, "r2SCAN": {"vacuum_step_hafnia_less_silica_eV": -0.853, "slab_gap_eV": 2.325, "highest_filled_state_shares": {"O": 0.95, "Si": 0.0, "Hf": 0.05, "Pa": 0.0, "B": 0.0}, "lowest_empty_state_shares": {"O": 0.1, "Si": 0.0, "Hf": 0.01, "Pa": 0.89, "B": 0.0}, "threshold_shift_V": -0.818, "largest_force_left_eV_per_angstrom": 0.084, "dopants": {"B": {"effective_coordination_number": 2.99, "oxygen_bond_angstrom": 1.363, "share_of_its_oxygens_on_Si": 0.33, "share_of_its_oxygens_on_Hf": 0.5}, "Pa": {"effective_coordination_number": 4.32, "oxygen_bond_angstrom": 2.13, "share_of_its_oxygens_on_Si": 0.2, "share_of_its_oxygens_on_Hf": 0.8}}, "Si_O_Si_bridges": 40, "oxygens_on_one_Si": 16, "O_O_bonds": 0}, "structure_from_the_learned_potentials": {"cell_angstrom": [10.5, 10.5, 28.0], "elements": "O Si O O O O O O O O O O O Si Si Si O O Si Si O O O O Si Si O Si Si O Si O Si O O O O Si O Si Si O O O Si O O O O O Si O O O O O O O Si O Si O Si O O Si Si Si Si O O O Hf O O Hf Hf O O O O O O O O O O O O Hf O O O Hf O Hf O O O O O O Hf O Hf O O Hf Hf Hf O O Hf O O O Hf Hf O O O O Hf O Hf Hf O Hf O Hf O Hf O O Hf Hf O O O Hf O O O Hf O O O Pa B B O O O O O Pa", "tags": "011001110001000011001101111100011001001110000010100101100001111000110011111211222221112122211112112122211122112122221122112121221122211222111212111111111111", "positions_angstrom": [[9.02, 7.674, 6.132], [5.742, 0.089, 16.551], [6.156, 4.121, 12.125], [6.569, 7.898, 8.742], [5.704, 0.952, 7.783], [3.209, 6.576, 10.887], [5.344, 9.159, 17.092], [2.448, 1.874, 9.662], [7.184, 9.766, 6.194], [5.627, 4.313, 5.566], [6.888, 3.154, 7.45], [1.216, 3.607, 11.523], [9.786, 10.264, 6.091], [10.114, 6.482, 6.47], [3.222, 9.884, 6.412], [6.782, 3.162, 5.822], [7.976, 6.014, 14.584], [9.25, 7.636, 16.935], [4.653, 4.762, 6.831], [9.652, 3.538, 6.106], [5.62, 5.971, 10.373], [0.756, 6.124, 10.635], [3.261, 10.345, 7.964], [5.778, 2.746, 9.828], [6.073, 5.772, 11.886], [2.158, 6.108, 9.776], [2.14, 9.914, 10.325], [0.142, 7.694, 17.798], [9.175, 4.836, 8.728], [6.327, 1.685, 5.332], [5.993, 0.391, 6.26], [6.709, 10.381, 9.784], [2.124, 9.579, 11.924], [0.166, 2.249, 5.965], [3.303, 5.57, 6.407], [9.492, 7.7, 13.31], [5.41, 5.811, 7.797], [2.508, 6.942, 6.824], [7.544, 6.368, 12.069], [5.35, 2.847, 11.375], [7.575, 9.06, 9.373], [2.224, 7.022, 8.416], [3.272, 8.268, 6.332], [9.987, 6.098, 8.062], [8.67, 9.215, 6.622], [1.891, 0.118, 5.791], [8.293, 8.916, 10.85], [4.352, 3.371, 7.668], [7.323, 0.065, 16.098], [10.084, 5.055, 5.66], [0.534, 0.724, 6.494], [9.616, 4.239, 10.148], [1.067, 7.062, 6.112], [2.308, 0.298, 12.957], [8.584, 1.902, 11.465], [8.748, 9.251, 8.244], [8.274, 3.358, 5.25], [9.363, 3.619, 7.69], [5.638, 2.512, 8.257], [3.782, 3.195, 11.461], [8.713, 6.326, 13.189], [5.003, 6.51, 12.815], [0.105, 4.787, 11.287], [4.597, 10.316, 5.692], [0.81, 0.624, 8.124], [6.348, 6.304, 8.997], [2.463, 3.253, 10.496], [3.455, 6.925, 12.45], [2.168, 0.381, 9.013], [7.698, 5.417, 8.992], [8.04, 0.463, 13.555], [2.468, 4.526, 9.46], [2.485, 4.848, 15.076], [2.049, 3.514, 17.102], [9.182, 1.964, 16.858], [2.01, 0.71, 22.317], [1.752, 9.923, 18.639], [2.576, 6.102, 13.513], [3.76, 7.108, 22.749], [3.759, 9.916, 22.689], [7.258, 9.917, 22.697], [7.261, 1.859, 22.747], [3.76, 4.666, 22.694], [5.619, 3.915, 17.128], [1.551, 1.876, 15.116], [3.277, 8.536, 12.437], [9.0, 4.713, 20.741], [1.544, 8.29, 17.196], [9.009, 7.434, 20.933], [9.009, 0.712, 22.319], [5.508, 9.961, 20.736], [5.778, 1.411, 17.579], [2.671, 5.973, 16.689], [4.003, 2.551, 16.932], [0.324, 6.146, 18.366], [2.01, 5.96, 22.322], [0.582, 0.976, 19.142], [3.858, 3.51, 15.193], [8.999, 9.961, 20.735], [4.523, 0.737, 15.599], [7.258, 4.668, 22.703], [5.509, 4.712, 20.74], [5.511, 0.711, 22.321], [7.202, 2.87, 15.009], [5.542, 5.196, 18.658], [3.452, 8.824, 18.971], [3.76, 1.856, 22.747], [0.261, 3.297, 21.221], [0.63, 1.985, 17.56], [2.191, 4.945, 18.539], [2.007, 4.708, 20.739], [0.699, 8.825, 12.166], [3.762, 8.546, 21.218], [2.011, 2.182, 20.93], [5.51, 7.433, 20.936], [2.007, 9.957, 20.734], [3.873, 7.745, 17.297], [9.094, 4.927, 18.74], [0.258, 9.916, 22.687], [0.261, 7.108, 22.747], [5.631, 6.573, 16.939], [0.346, 0.081, 16.602], [0.26, 8.545, 21.217], [10.474, 9.589, 14.308], [7.26, 3.302, 21.224], [9.187, 0.348, 15.401], [7.261, 7.11, 22.75], [3.761, 3.297, 21.221], [9.678, 5.078, 12.62], [7.565, 0.172, 11.553], [0.262, 1.857, 22.746], [9.009, 5.963, 22.324], [5.512, 2.184, 20.935], [7.439, 6.176, 18.686], [7.617, 6.477, 16.525], [5.511, 5.962, 22.325], [9.01, 2.185, 20.933], [0.259, 4.667, 22.692], [3.307, 8.658, 15.438], [7.318, 2.736, 17.129], [3.828, 6.215, 18.859], [2.01, 7.431, 20.932], [0.119, 8.672, 19.102], [7.26, 8.551, 21.221], [0.71, 4.029, 14.626], [6.016, 1.608, 12.167], [3.804, 3.601, 18.953], [2.371, 10.372, 15.127], [0.575, 2.7, 14.613], [10.394, 8.722, 13.254], [9.901, 2.048, 14.272], [8.42, 4.649, 16.846], [0.231, 3.648, 18.957], [2.635, 0.918, 17.424], [7.479, 3.504, 19.027], [8.002, 2.718, 13.232]]}, "structure_after_r2SCAN": {"cell_angstrom": [10.5, 10.5, 28.0], "elements": "O Si O O O O O O O O O O O Si Si Si O O Si Si O O O O Si Si O Si Si O Si O Si O O O O Si O Si Si O O O Si O O O O O Si O O O O O O O Si O Si O Si O O Si Si Si Si O O O Hf O O Hf Hf O O O O O O O O O O O O Hf O O O Hf O Hf O O O O O O Hf O Hf O O Hf Hf Hf O O Hf O O O Hf Hf O O O O Hf O Hf Hf O Hf O Hf O Hf O O Hf Hf O O O Hf O O O Hf O O O Pa B B O O O O O Pa", "tags": "011001110001000011001101111100011001001110000010100101100001111000110011111211222221112122211112112122211122112122221122112121221122211222111212111111111111", "positions_angstrom": [[9.02, 7.674, 6.132], [6.004, 0.112, 16.444], [6.228, 4.104, 12.107], [6.569, 7.898, 8.742], [5.704, 0.952, 7.783], [3.254, 6.595, 10.878], [5.623, 9.182, 17.0], [2.48, 1.874, 9.644], [7.184, 9.766, 6.194], [5.627, 4.313, 5.566], [6.888, 3.154, 7.45], [1.251, 3.58, 11.489], [9.786, 10.264, 6.091], [10.114, 6.482, 6.47], [3.222, 9.884, 6.412], [6.782, 3.162, 5.822], [8.094, 6.024, 14.561], [9.529, 7.655, 16.875], [4.653, 4.762, 6.831], [9.652, 3.538, 6.106], [5.648, 5.957, 10.38], [0.8, 6.109, 10.633], [3.261, 10.345, 7.964], [5.79, 2.747, 9.826], [6.152, 5.75, 11.877], [2.203, 6.111, 9.78], [2.18, 9.913, 10.309], [0.435, 7.725, 17.705], [9.175, 4.836, 8.728], [6.327, 1.685, 5.332], [5.993, 0.391, 6.26], [6.709, 10.37, 9.761], [2.243, 9.56, 11.896], [0.166, 2.249, 5.965], [3.303, 5.57, 6.407], [9.615, 7.659, 13.246], [5.41, 5.811, 7.797], [2.508, 6.942, 6.824], [7.628, 6.337, 12.045], [5.393, 2.838, 11.383], [7.578, 9.049, 9.367], [2.224, 7.022, 8.416], [3.272, 8.268, 6.332], [9.987, 6.098, 8.062], [8.67, 9.215, 6.622], [1.891, 0.118, 5.791], [8.29, 8.902, 10.844], [4.352, 3.371, 7.668], [7.578, 0.041, 15.976], [10.084, 5.055, 5.66], [0.534, 0.724, 6.494], [9.637, 4.246, 10.141], [1.067, 7.062, 6.112], [2.398, 0.267, 12.943], [8.599, 1.872, 11.349], [8.748, 9.251, 8.244], [8.274, 3.358, 5.25], [9.363, 3.619, 7.69], [5.638, 2.512, 8.257], [3.82, 3.176, 11.471], [8.804, 6.307, 13.159], [5.091, 6.503, 12.807], [0.153, 4.769, 11.265], [4.597, 10.316, 5.692], [0.81, 0.624, 8.124], [6.348, 6.304, 8.997], [2.515, 3.246, 10.482], [3.554, 6.947, 12.432], [2.168, 0.381, 9.013], [7.698, 5.417, 8.992], [8.207, 0.515, 13.469], [2.534, 4.532, 9.464], [2.697, 4.852, 15.047], [2.342, 3.546, 16.99], [9.453, 1.988, 16.754], [2.316, 0.696, 22.238], [2.051, 9.952, 18.592], [2.661, 6.156, 13.502], [4.065, 7.094, 22.67], [4.065, 9.902, 22.611], [7.564, 9.903, 22.618], [7.567, 1.845, 22.669], [4.066, 4.652, 22.616], [5.9, 3.932, 17.047], [1.777, 1.898, 15.031], [3.454, 8.566, 12.376], [9.306, 4.699, 20.662], [1.803, 8.37, 17.069], [9.314, 7.42, 20.854], [9.315, 0.698, 22.241], [5.814, 9.947, 20.657], [6.079, 1.429, 17.469], [2.936, 6.007, 16.626], [4.294, 2.574, 16.793], [0.629, 6.179, 18.279], [2.316, 5.946, 22.243], [0.868, 0.997, 19.034], [4.134, 3.577, 15.082], [9.304, 9.947, 20.656], [4.767, 0.772, 15.523], [7.563, 4.654, 22.624], [5.814, 4.698, 20.661], [5.817, 0.697, 22.242], [7.492, 2.859, 14.932], [5.801, 5.2, 18.599], [3.744, 8.829, 18.877], [4.065, 1.842, 22.668], [0.566, 3.283, 21.142], [0.903, 2.014, 17.454], [2.484, 4.956, 18.473], [2.313, 4.694, 20.66], [0.866, 8.727, 12.14], [4.067, 8.532, 21.14], [2.316, 2.168, 20.851], [5.816, 7.419, 20.857], [2.313, 9.943, 20.655], [4.162, 7.764, 17.211], [9.399, 4.96, 18.679], [0.563, 9.902, 22.608], [0.566, 7.094, 22.668], [5.887, 6.586, 16.907], [0.6, 0.123, 16.457], [0.566, 8.531, 21.138], [10.626, 9.535, 14.255], [7.566, 3.288, 21.145], [9.417, 0.391, 15.294], [7.567, 7.096, 22.671], [4.066, 3.283, 21.142], [9.736, 5.016, 12.617], [7.562, 0.162, 11.534], [0.567, 1.843, 22.667], [9.314, 5.949, 22.246], [5.818, 2.17, 20.856], [7.721, 6.187, 18.63], [7.869, 6.517, 16.503], [5.816, 5.948, 22.246], [9.316, 2.171, 20.854], [0.564, 4.653, 22.614], [3.592, 8.711, 15.359], [7.61, 2.783, 17.071], [4.095, 6.222, 18.805], [2.315, 7.417, 20.853], [0.436, 8.679, 19.027], [7.565, 8.537, 21.142], [0.921, 4.037, 14.568], [6.069, 1.594, 12.162], [4.093, 3.61, 18.856], [2.534, 10.349, 15.102], [0.79, 2.706, 14.52], [10.542, 8.657, 13.213], [10.119, 2.068, 14.129], [8.697, 4.69, 16.789], [0.528, 3.667, 18.861], [2.881, 0.922, 17.308], [7.795, 3.504, 18.954], [8.175, 2.722, 13.128]]}, "run_times": ["melt and quench of 2 cells with the learned potential PET-MAD, 64 runs (156 atoms): 2,902 to 4,770 s each on 4 vCPUs (AMD EPYC).", "r²SCAN relaxation, 127 runs (156 atoms): 248 to 3,036 s each on 16 vCPUs (AMD EPYC, Intel Xeon).", "HSE06 single point, 4 runs (156 atoms): 382 to 562 s each on 16 vCPUs (AMD EPYC)."]}